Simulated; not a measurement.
{"formula": "Zr2TiSe6", "space_group": "C2/m", "property": "Seebeck coefficient against doping and temperature", "of": {"carriers": "electrons"}, "method": {"name": "Boltzmann equation at a constant relaxation time, on HSE06's bands with spin–orbit coupling, as our own script fitted them to its levels and r²SCAN's", "program": "The DFT code and BoltzTraP2 26.3.1", "known_error": "In our tests on five undoped semimetals at 300 K, it had the wrong sign in two, and missed the measured coefficients by 8 to 79 μV/K, while it gave another, Fe₂VAl, a false gap of about 1 eV. In later tests with the DFT code on ScAs and WSi₂, whose bands overlap by over 1 eV, it had the right signs, and missed their small coefficients by up to 7 μV/K. In our tests on 16 doped crystals with gaps under 1 eV in r²SCAN, it missed 66 measured coefficients by 20 μV/K in the median, and nine in ten by under 70."}, "notes": ["BoltzTraP2 interpolated the bands from 541 k-points that symmetry leaves distinct, and misses further points near the edges by about 2 meV.", "The undoped values hang on the gap, and the coefficient above all on the assumption that electrons and holes have the same relaxation time. At 300 K they hold only for a perfect crystal, since a real one's defects can outnumber so few carriers.", "Each mass is that of one parabolic band with as many electrons and the same conductivity or Seebeck coefficient. Those are of the electrons alone, and count the undoped crystal's own among them.", "The values without an axis are for grains of all orientations side by side. In so low a symmetry the axes are the conductivity's principal ones, which are found anew at each doping and temperature.", "While one sign of carrier conducts, the coefficient depends on how the relaxation time changes with energy, and not on its length. The second set of values has scattering in proportion to the density of states, which in doped crystals missed measurements by more, nearly always falling short, and sometimes had the wrong sign.", "The highest power factor is sought among the dopings of 10¹⁷ to 10²¹ per cm³ that give the coefficient the carriers' own sign, and leave the Fermi level within 0.5 eV of the gap.", "Doping only moves the Fermi level in the static crystal's bands, which is crude at 10²¹ per cm³. Phonon drag and polarons are left out, and whether the crystal can be so doped or so heated isn't calculated."], "caution": "Some of these results are doubtful; see the notes after them.", "structure": {"cell": {"a": 13.891, "b": 3.715, "c": 8.901, "beta": 106.15}, "sites": [["Zr", "4i", 0.3341, 0, 0.6718], ["Ti", "2a", 0, 0, 0], ["Se", "4i", 0.0231, 0, 0.2966], ["Se", "4i", 0.3091, 0, 0.3594], ["Se", "4i", 0.3673, 0, 0.9812]], "relaxed_in": "r²SCAN+rVV10", "starting_structure": "a calculated one from the Alexandria database"}, "values": {"net_doping_per_cm3": [1e+18, 1e+19, 1e+20, 1e+21], "seebeck_coefficient_microvolt_per_K": {"300 K": [-572, -375, -190, -67], "600 K": [-173, -459, -282, -116], "900 K": [63, -139, -321, -151]}, "seebeck_coefficient_with_scattering_by_density_of_states_microvolt_per_K": {"300 K": [-502, -307, -130, -30], "600 K": [283, -318, -215, -75], "900 K": [249, 185, -219, -109]}, "seebeck_coefficient_by_axis_microvolt_per_K": {"best conducting": {"300 K": [-561, -364, -206, -78], "600 K": [-235, -481, -301, -126], "900 K": [-13, -212, -337, -156]}, "second": {"300 K": [-589, -392, -179, -58], "600 K": [-144, -445, -268, -109], "900 K": [81, -117, -313, -151]}, "third": {"300 K": [-553, -356, -169, -25], "600 K": [-37, -412, -238, -62], "900 K": [254, 84, -257, -97]}}, "conductivity_over_relaxation_time_1e18_per_ohm_m_s": {"300 K": [0.047, 0.47, 4.6, 36], "600 K": [0.095, 0.41, 4.0, 34], "900 K": [0.82, 0.82, 3.6, 32]}, "conductivity_over_relaxation_time_by_axis_1e18_per_ohm_m_s": {"best conducting": {"300 K": [0.063, 0.63, 6.0, 61], "600 K": [0.13, 0.61, 6.0, 58], "900 K": [1.1, 1.2, 5.8, 54]}, "second": {"300 K": [0.059, 0.59, 5.9, 39], "600 K": [0.12, 0.5, 4.7, 37], "900 K": [0.99, 0.97, 4.1, 34]}, "third": {"300 K": [0.019, 0.19, 1.7, 8.6], "600 K": [0.034, 0.13, 1.2, 7.1], "900 K": [0.36, 0.3, 0.9, 5.9]}}, "undoped_seebeck_coefficient_microvolt_per_K": {"300 K": 260, "600 K": 122, "900 K": 86}, "undoped_seebeck_coefficient_with_scattering_by_density_of_states_microvolt_per_K": {"300 K": 720, "600 K": 364, "900 K": 252}, "undoped_seebeck_coefficient_by_axis_microvolt_per_K": {"best conducting": {"300 K": 291, "600 K": 64, "900 K": 11}, "second": {"300 K": 277, "600 K": 143, "900 K": 102}, "third": {"300 K": 34, "600 K": 254, "900 K": 268}}, "undoped_conductivity_over_relaxation_time_1e18_per_ohm_m_s": {"300 K": 0.00035, "600 K": 0.097, "900 K": 0.83}, "undoped_conductivity_over_relaxation_time_by_axis_1e18_per_ohm_m_s": {"best conducting": {"300 K": 0.0005, "600 K": 0.13, "900 K": 1.1}, "second": {"300 K": 0.00046, "600 K": 0.12, "900 K": 1.0}, "third": {"300 K": 0.0001, "600 K": 0.038, "900 K": 0.37}}, "undoped_carriers_of_each_sign_per_cm3": {"300 K": 2400000000000000.0, "600 K": 8.1e+17, "900 K": 8e+18}, "fermi_level_above_the_conduction_band_bottom_eV": {"300 K": [-0.1, -0.04, 0.03, 0.16], "600 K": [-0.25, -0.15, -0.03, 0.15], "900 K": [-0.3, -0.26, -0.1, 0.12]}, "conductivity_mass_in_electron_masses": {"300 K": [0.6, 0.6, 0.62, 0.78], "600 K": [0.7, 0.7, 0.71, 0.83], "900 K": [0.79, 0.79, 0.8, 0.89]}, "seebeck_mass_in_electron_masses": {"300 K": [1.8, 1.8, 1.9, 2.3], "600 K": [2.0, 2.0, 2.0, 2.2], "900 K": [2.0, 2.0, 2.1, 2.0]}, "highest_power_factor_over_relaxation_time_1e10_W_per_m_K2_s": {"300 K": 18, "600 K": 47, "900 K": 72}, "doping_at_that_power_factor_per_cm3": {"300 K": 3e+20, "600 K": 6e+20, "900 K": 9e+20}, "seebeck_coefficient_at_that_power_factor_microvolt_per_K": {"300 K": -128, "600 K": -145, "900 K": -162}, "gap_of_these_bands_eV": 0.47}, "ground_state": {"method": "r²SCAN+rVV10", "program": "dft", "energy_above_hull_meV_per_atom": 16, "magnetic_order": "none"}, "notes_on_the_results": {"notes": ["The bands are r²SCAN's, corrected by a fit to HSE06's own levels at 39 k-points. Near the edges the fit misses a point that is left out of it by about 8 meV, on average.", "The bands have a gap of 0.47 eV, against a gap of 0.10 eV in r²SCAN with spin–orbit coupling.", "Within 0.3 eV of their bottom, the conduction bands have minima at the zone-boundary point k = (0.5, 0.5, 0) (2 valleys), at the zone-boundary point k = (0, 0, 0.5) (one valley, 0.01 eV higher) and at a point near k = (1, 0.37, 0) (2 valleys, 0.23 eV higher). Here k is in the reciprocal axes of the conventional cell. Valleys with a barrier of under 15 meV between them count as one.", "The undoped crystal's own electrons and holes change the coefficient by 10 μV/K or more up to 10¹⁹ per cm³ at 600 K and up to 10²⁰ at 900 K, and the second set's often at heavier doping and lower temperature too. Those values, of which some even have their sign reversed, hang on the gap, and on giving electrons and holes the same relaxation time.", "The remaining notes are on the crystal's structure and ground state.", "In r²SCAN+rVV10, a gap as narrow as this crystal's is often half the real one, or less."]}, "run_times": {"this_property": ["r²SCAN single point, 2 runs (9 atoms): 23 s (48 k-points) and 50 s (200 k-points) on 4 vCPUs (AMD EPYC).", "r²SCAN single point with band energies (9 atoms, 120 k-points, bands at 139 k-points): 12 s on 16 vCPUs (AMD EPYC).", "r²SCAN single point with band energies (9 atoms, 120 k-points, bands at 20 k-points): 13 s on 4 vCPUs (AMD EPYC).", "r²SCAN+SOC single point with band energies, 10 runs (9 atoms, 96 k-points): from 8 s (bands at 12 k-points) to 55 s (bands at 58 k-points) on 16 vCPUs, summing to 3.9 min.", "Gaussian-process model of a hybrid's correction to the bands, 3 runs: 2 s each on 4 vCPUs (AMD EPYC), summing to 6 s.", "HSE06+SOC single point with band energies, 2 runs (9 atoms, 25 k-points, light settings): 94 s (bands at 18 k-points) and 2.1 min (bands at 12 k-points) on 16 vCPUs.", "BoltzTraP2, band interpolation and Boltzmann transport (9 atoms, 9 bands, 541 irreducible k-points): 7 s on 4 vCPUs (AMD EPYC).", "BoltzTraP2, band interpolation and search for valleys (9 atoms, 9 bands, 541 irreducible k-points): 4 s on 4 vCPUs (AMD EPYC).", "Together these used 2.2 vCPU-hours."]}}